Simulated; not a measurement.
{"formula": "MgCrO4", "space_group": "Cmcm", "property": "effective masses", "method": {"name": "r²SCAN without spin–orbit coupling or phonons, as the bare bands' conductivity masses, averaged over each edge's carriers at 300 K", "program": "The DFT code and BoltzTraP2 26.3.1", "known_error": "We have no test on bands as narrow as its electrons', whose masses depend strongly on the functional, and whose real carriers often hop as small polarons, while in our tests the holes' masses of nine semiconductors were 13% off HSE06's."}, "notes": ["A carrier's mass is the harmonic mean over directions.", "The distance to the next band is the least at one k-point, among the states within 0.1 eV of the edge.", "Coordinates of k are in the reciprocal axes of the conventional cell.", "The remaining notes are on the crystal's structure and ground state.", "In a chromate or an alkali metal's vanadate, the gap in r²SCAN can be too wide, as four were by 15 to 23% in our tests."], "values": {"electron_mass_mₑ": 3.1, "electron_masses_by_direction_mₑ": {"along c": 2.4, "along b": 2.6, "along a": 6.1}, "electron_density_of_states_mass_mₑ": 3.4, "effective_density_of_conduction_states_at_300_K_per_cm3": 1.6e+20, "conduction_bottom_at": "zone-boundary point k = (0, 1, 0)", "distance_to_the_next_conduction_band_eV": 0.17, "hole_mass_mₑ": 2.3, "hole_masses_by_direction_mₑ": {"along a": 1.2, "along b": 2.6, "along c": 8.7}, "hole_density_of_states_mass_mₑ": 2.8, "effective_density_of_valence_states_at_300_K_per_cm3": 1.2e+20, "valence_top_at": "Γ", "distance_to_the_next_valence_band_eV": 0.01}, "structure": {"cell": {"a": 5.484, "b": 8.315, "c": 6.344}, "sites": [["Mg", "4a", 0, 0, 0], ["Cr", "4c", 0, 0.3587, 0.25], ["O", "8f", 0, 0.2467, 0.0438], ["O", "8g", 0.2478, 0.973, 0.25]], "relaxed_in": "r²SCAN", "starting_structure": "a calculated one from the Materials Project"}, "ground_state": {"method": "r²SCAN", "program": "dft", "energy_above_hull_meV_per_atom": 0, "magnetic_order": "none"}, "run_times": {"this_property": ["r²SCAN single point with band energies (12 atoms, 60 k-points, bands at 69 k-points): 7 s on 4 vCPUs (AMD EPYC).", "r²SCAN single point with band energies, 4 runs (12 atoms, 60 k-points): from 6 s (bands at 251 k-points) to 11 s (bands at 320 k-points) on 16 vCPUs, summing to 32 s.", "BoltzTraP2, band interpolation and Boltzmann transport (12 atoms, 8 bands, 569 irreducible k-points): 8 s on 4 vCPUs (AMD EPYC).", "Together these used 9.5 vCPU-minutes."]}}